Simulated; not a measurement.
{"step": "H2O2* → OOH* + H*", "covered_by": "Me-amd*, 4 in the cell, or 2.5 a nm²", "abbreviations": {"Me-amd": "N,N'-dimethylacetamidinate, C4H9N2"}, "face": "Rh(111)", "about": "Part of a network of reactions for the thermal atomic layer deposition of Rh on itself. The slab was cut from the crystal at rev-vdW-DF2's lattice (a = 3.811 Å), and is 6.6 Å thick, with its lowest 50% of atoms held. In rev-vdW-DF2's tests of this slab with Cl, CO and an adatom, a finer k-mesh than the energies' moved an energy of adsorption by up to 0.01 eV (0.6%), a wider cell (where the site was the same) by 0.04 eV (2.1%), and more held layers by 0.06 eV (3.0%), where the percentages are of those energies' mean size. The clean slab has no moment in rev-vdW-DF2, but r²SCAN+rVV10 has a magnetic state that is 3 meV an atom lower, which isn't used.", "method": "Plane-wave PAW DFT in our DFT code. rev-vdW-DF2 made the structures and vibrations, from starts that learned potentials proposed, and r²SCAN+rVV10, optB88-vdW and RPBE are single points on those structures. optB88-vdW is close kin to rev-vdW-DF2, so their agreement shows little. RPBE has no dispersion, so it binds large fragments too weakly, to the slab and to each other. A star marks what is adsorbed. Energies are electronic, with no zero-point energy unless they say so. PET-MAD ran with D3 dispersion. The slab is Rh100, with its lowest 50 atoms held, in a cell of 1.57 nm² by 25 Å, with a dipole correction. Its k-mesh is 2×2 shifted for structures and 3×3 for energies, which are extrapolated from a Gaussian smearing of 0.2 eV. Each energy had a search for lower electronic states. rev-vdW-DF2's also tested for a magnet, and the other methods have spin only where it found one. In a bond or a structure the slab's atoms are marked (s) and the layer's (l), and z is from the slab's highest atom under the layer alone. Atoms count as bonded within 1.22 times the sum of their covalent radii plus 0.1 Å, and hollows of different stacking aren't told apart. Wavenumbers are with the slab held still, so by the reduced mass the stretch of a bond to one of its atoms is too low, by up to about half where that atom is much the lighter. The layer is held still too, so the stretch of a heavy atom's bond to one of its light atoms can be several times too low. The layer's copies are spectators, and whatever the equation names is added to them. Every structure has that same count, which stay whole on the slab but are arranged anew, and its energy is taken against the layer alone, as its own search arranged it, which needn't be the lowest way. What is added can squeeze the spectators into the rest of a small cell, which can cost more than on a wide face at this coverage. Only a metal atom that is added, bare or in a complex, may bond to spectators, and not if one of its ligands is their like. Any other bond to one counts as another species, and so as another step. Whether such a layer would form, or last at a process's temperature, isn't tested here. Each reactant and product is at its lowest found, in a cell of its own with the whole layer.", "the_layer_alone_in_rev-vdW-DF2": {"copies_by_their_bonds": {"N to 1 Rh (×2)": 4}}, "search": "The learned potential PET-MAD began 18 scans and 40 guesses with the bonds half made, tried tops in 64 further arrangements of the spectators, and refined the lowest. DFT tried 3 of its lowest paths, and a lower one may exist. Moves between sites, of the spectators too, are taken to be faster than the step.", "known_errors": ["Against 15 barriers of small molecules on Ru, Rh, Ir and NiAl, derived from measurements (three are those of functionals that match molecular beams, one of them RPBE), the mean absolute error was 0.41 eV (46% of the mean size) in rev-vdW-DF2, 0.50 (55%) in r²SCAN+rVV10, 0.35 (39%) in optB88-vdW and 0.16 (18%) in RPBE. On average rev-vdW-DF2 put the 7 from the gas 0.56 eV (77%) too low, the 5 splittings on the surface 0.29 eV (31%) too low and the 3 recombinations 0.28 eV (22%) too high. In rev-vdW-DF2, 29 differences between them of over 0.2 eV (0.87 on average) were 58% off, and 86% had the right sign. So rev-vdW-DF2 missed our pass mark (0.2 eV and 25%, with differences under 50% off and 85% right in sign). RPBE met it. Trends between faces are barely tested. No measured case had a halogen, a precursor or a large ligand, or was on Mo or a silicide.", "That check is of clean faces. Among spectators only two values were checked, water's binding among O on Ru and CO's barrier to burning among O on Rh (with 0.44 of a layer, against the measured 0.5), and the mean absolute error was 0.18 eV (20% of the mean size) in rev-vdW-DF2, 0.33 (37%) in r²SCAN+rVV10, 0.18 (21%) in optB88-vdW and 0.27 (30%) in RPBE. These are too few for a pass.", "A lower arrangement may exist. A fragment that is no step's reactant has seldom had such a start.", "Of 161 random states and tops on covered faces, a search twice as long from another seed found one lower by over 0.1 eV for 29 (18%), by 1.12 eV at most, and only a higher one for 25. It found one for 1 of the 2 that had none.", "In 14 random cases with no spin in the narrower cells, VASP's r²SCAN+rVV10 gave the saddles' heights over their two ends within 0.008 eV of this program's on average (1.0% of their mean size), and 0.04 eV at worst."], "outcome": "The top is a saddle that was converged on DFT's forces, with a negative curvature along its mode. DFT relaxations from its two sides gave the structures before and after it. Those could stop at 0.05 eV/Å, so either may be a shelf and no true minimum.", "top_above_the_reactants_eV": {"covered": {"rev-vdW-DF2": 0.49, "r²SCAN+rVV10": 0.49, "optB88-vdW": 0.52, "RPBE": 0.76, "range": "0.27 eV, 48% of their mean size (0.03 eV without RPBE)"}}, "top_above_the_free_molecule_eV": {"covered": {"rev-vdW-DF2": -0.36, "r²SCAN+rVV10": -0.48, "optB88-vdW": -0.41, "RPBE": 0.6, "range": "1.08 eV, 234% of their mean size (0.12 eV without RPBE)", "signs": "differ, but only by RPBE's"}}, "rates": {"about": "By transition-state theory, at kT/h over the highest in free energy of the top and the two sides, with no tunnelling, diffusion or count of equivalent paths. Where two fragments meet, a constant is per site, and is to be multiplied by both coverages. The adsorbate's atoms vibrate harmonically on a rigid slab, with imaginary modes and those under 50 cm⁻¹ raised to that, which understates the entropy of what is loosely bound. They leave out the layer's own vibrations and the entropy of its arrangements. The products apart have no energy here, so no rise to them is counted.", "°C": [200, 300, 400], "forward": {"rev-vdW-DF2_zero_point_change_to_the_top_eV": -0.19, "rev-vdW-DF2_prefactor_over_the_top_at_300_°C_per_s": "7.4e+11", "log10_rate_constant_per_s": {"rev-vdW-DF2": [8.6, 9.2, 9.7], "r²SCAN+rVV10": [8.7, 9.2, 9.7], "optB88-vdW": [8.3, 8.9, 9.4], "RPBE": [5.7, 6.8, 7.6], "range": [3.0, 2.4, 2.1], "range_without_RPBE": [0.4, 0.3, 0.3]}}, "from_the_gas": {"about": "Of an ideal gas that is trapped at every collision, and then either leaves or takes this step, on 15 sites a nm². It assumes a free way to where the path begins, which may be a ready hole in the layer, so the real chance may be orders of magnitude lower.", "collisions_per_site_and_s_at_10_Pa": [14000.0, 13000.0, 12000.0], "log10_chance_per_collision_if_the_way_in_is_free": {"rev-vdW-DF2": [0.0, 0.0, -0.1], "r²SCAN+rVV10": [0.0, 0.0, 0.0], "optB88-vdW": [0.0, 0.0, 0.0], "RPBE": [-8.1, -7.2, -6.5], "range": [8.1, 7.2, 6.5], "range_without_RPBE": [0.0, 0.0, 0.1]}}}, "in_rev-vdW-DF2": {"apart": {"H2O2*": "no bond to the slab", "H*": "H to 3 Rh"}, "along_the_path": {"before": {"eV_against_the_top_on_the_structures_mesh": -0.49, "parting_O1–H2_Å": 1.0, "bonded": "no bond to the slab"}, "top": {"eV_against_the_top_on_the_structures_mesh": 0.0, "parting_O1–H2_Å": 1.51, "bonded": "O to 1 Rh; H to 1 Rh"}, "after": {"eV_against_the_top_on_the_structures_mesh": -0.62, "parting_O1–H2_Å": 3.07, "bonded": "O to 1 Rh; H to 3 Rh"}}, "at_the_top": {"bonds_to_the_slab_Å": {"O1–Rh(s)": [2.11], "H2–Rh(s)": [1.68]}, "own_bonds_Å": {"O1–O3": 1.47, "O3–H4": 1.0}, "bader_charge_e": -0.39, "bader_charges_e": {"O1": -0.44, "H2": 0.14, "O3": -0.59, "H4": 0.51}, "work_function_eV": {"the_layer_alone": 3.09, "with_it": 3.31}, "wavenumbers_cm-1": "440i 96 125 214 226 272 375 513 735 1096 1284 3142", "to_the_nearest_spectators_Å": ["H2–H(l) 2.56", "H4–N(l) 2.73", "O1–C(l) 2.86"], "structure_Å": "O1 0.00 0.00 2.03; H2 -0.56 -1.21 1.31; O3 1.25 -0.35 2.72; H4 1.79 -0.76 1.98; Rh(s) 0.19 0.40 -0.03; Rh(s) -1.17 -1.92 -0.08; H(l) -2.33 -1.29 3.16; N(l) 4.17 -2.08 2.03; C(l) 0.23 2.78 2.66"}}, "notes": ["OOH* has no energy on this layer, as no state was found in which both stay whole, with no bond between them that would count as another species.", "Some of the clean face's values are from a cell of another width.", "The clean face's top is no saddle."], "doubts": ["The barrier to getting through the layer from the gas has no estimate here, and may be what limits this step."], "run_times": ["a search for a fragment's layers with the learned potential PET-MAD (220 atoms): 6,507 s on 16 vCPUs (AMD EPYC).", "anneals by molecular dynamics, and relaxations with a learned potential, and not DFT (160 atoms): 91 s on one shared H100.", "relaxations with a learned potential, and not DFT (160 atoms): 2 s on one shared H100.", "rev-vdW-DF2 relaxation of a slab in our DFT code, 4 runs (160 atoms): 304 to 665 s each on 16 vCPUs (AMD EPYC).", "rev-vdW-DF2 single point on a slab in our DFT code, with a search for lower electronic states, 3 runs (160 to 164 atoms): 145 to 1,406 s each on 16 vCPUs (AMD EPYC, Intel Xeon).", "a search for a fragment's poses with the learned potential PET-MAD (104 atoms): 312 s on 16 vCPUs (Intel Xeon).", "a search for a step's saddles with the learned potential PET-MAD, 2 runs (104 to 164 atoms): 1,473 to 1,728 s each on 16 vCPUs (AMD EPYC, Intel Xeon).", "a search for a fragment's poses among spectators with the learned potential PET-MAD (164 atoms): 787 s on 16 vCPUs (AMD EPYC).", "rev-vdW-DF2 search for a saddle and its ends in our DFT code, with the learned potential PET-MAD choosing the steps (164 atoms): 4,493 s on 16 vCPUs (Intel Xeon).", "r²SCAN+rVV10 single point on a slab in our DFT code, with a search for lower electronic states, 2 runs (160 to 164 atoms): 426 to 1,134 s each on 16 vCPUs (AMD EPYC, Intel Xeon).", "optB88-vdW single point on a slab in our DFT code, with a search for lower electronic states, 2 runs (160 to 164 atoms): 123 to 341 s each on 16 vCPUs (AMD EPYC, Intel Xeon).", "RPBE single point on a slab in our DFT code, with a search for lower electronic states, 2 runs (160 to 164 atoms): 111 to 175 s each on 16 vCPUs (AMD EPYC).", "rev-vdW-DF2 force constants of an adsorbate by finite differences in our DFT code (164 atoms): 4,746 s on 16 vCPUs (Intel Xeon)."]}